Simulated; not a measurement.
{"formula": "Cs4Ge(P2S6)2", "space_group": "C2/c", "property": "band gap", "method": {"name": "HSE06, without phonons or spin–orbit coupling, but for the values that name the coupling", "program": "dft", "known_error": "In our tests on 150 semiconductors to which it gave 1 to 4 eV, HSE06 missed the measured gap by 0.3 eV on average, and was up to about 1 eV too narrow in ionic ones."}, "notes": ["Coordinates of k are in the reciprocal axes of the conventional cell."], "values": {"band_gap_eV": 3.19, "gap_type": "indirect", "valence_top_at": "zone-boundary point k = (0.5, 0.5, −0.5)", "conduction_bottom_at": "Γ", "least_direct_gap_eV": 3.22, "least_direct_gap_at": "Γ", "band_gap_with_spin_orbit_eV": 3.19}, "measured": ["Measured on Cs4GeP4S12 (monoclinic): band gap 3.1 eV."], "structure": {"cell": {"a": 12.556, "b": 8.243, "c": 24.201, "beta": 101.78}, "sites": [["Cs", "8f", 0.0923, 0.0553, 0.1881], ["Cs", "8f", 0.1907, 0.4873, 0.551], ["Ge", "4e", 0, 0.5008, 0.25], ["P", "8f", 0.0839, 0.3156, 0.869], ["P", "8f", 0.1449, 0.4282, 0.3854], ["S", "8f", 0.0471, 0.2952, 0.4211], ["S", "8f", 0.0576, 0.2259, 0.9401], ["S", "8f", 0.0708, 0.3709, 0.6851], ["S", "8f", 0.1382, 0.3514, 0.2976], ["S", "8f", 0.1746, 0.1934, 0.8249], ["S", "8f", 0.201, 0.0593, 0.5766]], "relaxed_in": "r²SCAN+rVV10", "starting_structure": "a calculated one from the Materials Project"}, "ground_state": {"method": "r²SCAN+rVV10", "program": "dft", "energy_above_hull_meV_per_atom": 0, "band_gap_eV": 2.45, "magnetic_order": "none"}, "notes_on_the_results": {"notes": ["Spin–orbit coupling doesn't change the gap in r²SCAN on this structure, and so is taken not to change HSE06's."]}, "run_times": {"this_property": ["HSE06 single point with band energies (42 atoms, 9 k-points, bands at 6 k-points): 39 s on 32 vCPUs (AMD EPYC).", "r²SCAN single point, 2 runs (42 atoms): 9 s (9 k-points) and 16 s (36 k-points) on 16 vCPUs (AMD EPYC).", "r²SCAN single point with band energies, 3 runs (42 atoms, 9 k-points): from 18 s (bands at 17 k-points) to 38 s (bands at 41 k-points) on 16 vCPUs (AMD EPYC), summing to 77 s.", "r²SCAN+SOC single point with band energies (42 atoms, 9 k-points, with a search for the band edges over many further k-points): 43 s on 16 vCPUs (AMD EPYC).", "Together these used 59 vCPU-minutes.", "Of these, the runs added for a study of the band edges with spin–orbit coupling (methods run: r²SCAN, r²SCAN+SOC) used 39 vCPU-minutes.", "A calculation may also rest on runs that weren't added for it."]}}